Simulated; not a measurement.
{"formula": "ScFeRh4Ga2", "space_group": "P4/mmm", "property": "relaxed structure and formation energy", "method": {"name": "r²SCAN", "program": "dft", "known_error": "On magnetic metals in our tests, it missed measured formation enthalpies by 0.08 eV per atom and volumes by 2% on average. Its competing phases and elements may have used one too. Put on one zero, their energies agreed within 0.13 meV per atom in nine of ten, but about one magnetic run in fifty ended in another state."}, "notes": ["A learned potential took the relaxation's first steps, and DFT finished it. No distortion of lower symmetry was looked for, except any that an order of spins or orbitals brings, so the crystal may be unstable against one.", "The hull is built from a list of measured and predicted phases of these elements, in the same method. Most of those were relaxed by a learned potential and then loosely by DFT, which in a few left the potential's cell as it was.", "In our tests the cohesive energies of 22 transition metals missed by 0.4 eV per atom on average, and a compound carries its elements' errors in proportion.", "The states at the Fermi level are averaged over about 0.1 eV.", "A label such as Ga1 counts that element's sites, in the structure's order.", "Our list of phases has no other structure of this formula, so none was compared.", "r²SCAN puts the magnetic metals Cr, Fe and Co too low in energy beside many of their compounds, so one that has been made can seem unstable, most of all where that element is among its competing phases. In our tests, the formation energies of CoSb, Co₂P, Zr₂Co, HfCo₂, FeGe, FeSi and Cr₃Si lay about 0.1 to 0.2 eV per atom above measured ones, but those of Pt's alloys with Cr or Fe (CrPt₃, FePt, FePt₃ and Fe₃Pt) lay about as far below.", "r²SCAN can give a metal moments that are too large, or that the real one lacks, and can choose the wrong order."], "values": {"formation_energy_eV_per_atom": -0.797, "energy_above_hull_meV_per_atom": 0, "cohesive_energy_eV_per_atom": 5.31, "band_gap_eV": 0.0, "states_at_fermi_level_per_eV_per_atom": 0.2, "unenhanced_sommerfeld_coefficient_mJ_per_K2_per_mol_of_atoms": 0.48, "density_g_per_cm3": 9.62, "volume_Å3_per_atom": 14.07, "magnetic_order": "antiferromagnetic", "kind_of_order_is_decided_in_this_method": true, "net_moment_μB_per_formula_unit": 0.0, "dimensions_of_bonding": 3, "is_polar": false, "nearest_neighbours_Å": {"Fe–Rh": 2.59, "Rh–Ga": 2.59, "Sc–Rh": 2.68}, "neighbours": {"Sc": "8 Rh at 2.68 Å and 6 Ga (4 at 3.03 and 2 at 3.06 Å)", "Fe": "8 Rh at 2.59 Å and 6 Ga (4 at 3.03 and 2 at 3.06 Å)", "Rh": "2 Fe at 2.59 Å, 4 Ga (2 at 2.59 and 2 at 2.68 Å), 2 Sc at 2.68 Å and 5 Rh (1 at 2.92 and 4 at 3.03 Å)", "Ga1": "8 Rh at 2.59 Å, 4 Fe at 3.03 Å and 2 Sc at 3.06 Å", "Ga2": "8 Rh at 2.68 Å, 4 Sc at 3.03 Å and 2 Fe at 3.06 Å"}, "lowest_mixture_of_other_formulas": [{"formula": "Rh2FeGa", "space_group": "Fm-3m", "share_of_atoms": 0.5, "formation_energy_eV_per_atom": -0.548, "structure_is_from": "the Materials Project"}, {"formula": "ScRh2Ga", "space_group": "Fm-3m", "share_of_atoms": 0.5, "formation_energy_eV_per_atom": -1.038, "structure_is_from": "the Materials Project"}], "energy_above_that_mixture_meV_per_atom": -4}, "structure": {"cell": {"a": 4.291, "c": 6.113}, "sites": [["Sc", "1a", 0, 0, 0], ["Fe", "1d", 0.5, 0.5, 0.5], ["Rh", "4i", 0, 0.5, 0.2614], ["Ga", "1b", 0, 0, 0.5], ["Ga", "1c", 0.5, 0.5, 0]], "relaxed_in": "r²SCAN", "before_relaxation": {"source": "a calculated one from the Open Quantum Materials Database", "space_group": "P4/mmm", "cell": {"a": 4.333, "c": 6.152}, "sites": [["Sc", "1a", 0, 0, 0], ["Fe", "1d", 0.5, 0.5, 0.5], ["Rh", "4i", 0, 0.5, 0.2616], ["Ga", "1b", 0, 0, 0.5], ["Ga", "1c", 0.5, 0.5, 0]]}}, "notes_on_the_results": {"notes": ["The formation energy is relative to hcp Sc (ferromagnetic in r²SCAN, unlike the real metal; the moments lower that metal by about 40 meV per Sc atom), ferromagnetic bcc Fe, fcc Rh and α-Ga.", "It has no gap, as the valence and conduction bands overlap, by at least 0.52 eV."]}, "run_times": {"relaxation_and_ground_state": ["The learned potential PET-OMat, first guess at the structure, which DFT may not use (8 atoms): 10 s on 4 vCPUs (AMD EPYC).", "r²SCAN single point, 10 runs: from 9 s (8 atoms, 72 k-points, spin-polarised) to 37 s (16 atoms, 200 k-points, spin-polarised, light settings) on 4 vCPUs, summing to 3.6 min.", "r²SCAN single point, 3 runs (16 atoms, spin-polarised): from 12 s (250 k-points, light settings) to 23 s (256 k-points, light settings) on 16 vCPUs (AMD EPYC), summing to 53 s.", "r²SCAN relaxation, 3 runs (spin-polarised): from 11 s (8 atoms, 360 k-points, 5 steps) to 19 s (16 atoms, 200 k-points, 5 steps) on 16 vCPUs (AMD EPYC), summing to 48 s.", "r²SCAN single point (8 atoms, 392 k-points, spin-polarised, light settings): 43 s on 4 vCPUs (AMD EPYC).", "r²SCAN single point with band energies, 4 runs (16 atoms, 384 k-points, spin-polarised): from 21 s (bands at 25 k-points) to 48 s (bands at 334 k-points) on 16 vCPUs (AMD EPYC), summing to 2.2 min.", "Together these used 80 vCPU-minutes."]}}